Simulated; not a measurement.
{"formula": "In3GaSb4", "space_group": "P-43m", "property": "core-level shift in X-ray photoemission", "of": {"line": "In 3d", "reference": "indium, in space group 139"}, "method": {"name": "r²SCAN without spin–orbit coupling, with a core electron taken out of one atom in a supercell of 32 atoms, and the valence electrons relaxed (ΔSCF). Our own script subtracts the reference crystal's result", "program": "VASP 6.6.1, with our DFT code and pydefect 0.10.1 for a charged supercell's images", "known_error": "In our tests on 31 lines of mostly covalent crystals with a gap and no oxygen or halogen, it missed the measured shifts by 0.3 eV on average, usually too high, and by about 0.9 in diamond, AlN and ZnS, while in ionic oxides most shifts were about 1 eV too high."}, "notes": ["The hole leaves the supercell charged. The screening part includes a correction of +0.12 eV for its periodic images, with the electrons' permittivity of 16.7 that our DFT code gives in r²SCAN.", "Counted from the valence band's top, as the known error's measurements of such crystals are too, a shift tells as much of that top as of the atom's charge. Counted from the Fermi level, as most spectra are, the line would lie higher by up to that top's real distance from the conduction band. The top is r²SCAN's, whose error differs between kinds of state, so a small shift between two crystals with unlike tops may be the functional's.", "If the valence band's top is mainly of the p states of Sb, spin–orbit coupling would raise it, and the shift with it, by tenths of an eV.", "A positive shift is a higher binding energy than the reference's. The initial-state part is from the level's depth in the ground state, and the screening part is positive where the hole is screened less well than in the reference. Satellites, vibrations and surfaces are left out.", "The level's depth is from the crystal's own cell, and the screening part from two runs of the supercell with the same settings, with the hole and without. There the hole's atom is a species of its own, and the others may have softer PAW files.", "The reference was calculated at its measured structure.", "The remaining notes are on the crystal's structure and ground state.", "With spin–orbit coupling a gap in r²SCAN+rVV10 is usually too narrow, so it needn't be nearer the real one than the gap without."], "caution": "The crystal's structure or ground state is in some doubt; see the notes after the results.", "values": {"binding_energy_from_the_valence_band_top_eV": 444.11, "binding_energy_shift_eV": 0.21, "initial_state_part_eV": -0.15, "screening_part_eV": 0.36, "counted_from": "the valence band's top", "reference_counted_from": "the Fermi level"}, "structure": {"cell": {"a": 6.418}, "sites": [["In", "3c", 0, 0.5, 0.5], ["Ga", "1a", 0, 0, 0], ["Sb", "4e", 0.2409, 0.2409, 0.2409]], "relaxed_in": "r²SCAN+rVV10", "starting_structure": "an ordered model of a disordered alloy, made by putting other elements into a structure from the Materials Project or the Crystallography Open Database and relaxing it with the learned potential PET-OMat"}, "ground_state": {"method": "r²SCAN+rVV10", "program": "our DFT code", "energy_above_hull_meV_per_atom": 12, "magnetic_order": "none"}, "notes_on_the_results": {"notes": ["The remaining notes are on the crystal's structure and ground state.", "Another structure of this formula, one from Alexandria in space group I-42m, lies 7 meV per atom below the crystal.", "In r²SCAN+rVV10, a gap as narrow as this crystal's is often half the real one, or less."]}, "run_times": {"this_property": ["Our DFT code, r²SCAN DFPT permittivity and Born charges with their ground state (8 atoms, 128 k-points, 686-point k-mesh for the density and further k-points of its own for the field's response): 86 s on 4 vCPUs (AMD EPYC 9R45).", "pydefect, image-charge correction: 3 s on 4 vCPUs (AMD EPYC).", "Its runs, timed or not, include those on its reference."]}}